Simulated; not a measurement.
{"formula": "BaF2", "space_group": "Fm-3m", "property": "the elastic constants, and the bulk, shear and Young's moduli, in a hybrid", "method": {"name": "small strains in a hybrid, starting from the crystal as relaxed in B3LYP", "program": "dft", "run_in": "B3LYP", "as_run": ["The DFT code strained the relaxed crystal in B3LYP. Its stresses are corrected for a coarse k-mesh by runs of r²SCAN."], "in_general": "The crystal is strained slightly along each independent direction, in the hybrid that relaxed it and its own magnetic order. Each cell's atoms are relaxed on a coarse k-mesh, and r²SCAN's change of stress on a fine one corrects for that, except in a magnetic or correlated insulator, or where a strain nearly closes r²SCAN's gap. The moduli are Hill's means at 0 K. The DFT code relaxes the crystal and each strained cell's atoms, and gives the stresses. Our own scripts combine them and fit the constants."}, "notes": ["The DFT code strained the relaxed crystal in B3LYP. Its stresses are corrected for a coarse k-mesh by runs of r²SCAN."], "structure": {"cell": {"a": 6.265}, "sites": [["Ba", "4a", 0, 0, 0], ["F", "8c", 0.25, 0.25, 0.25]], "relaxed_in": "B3LYP", "starting_structure": "a measured one from the Crystallography Open Database"}, "values": {"bulk_modulus_in_GPa": 55, "shear_modulus_in_GPa": 25, "Young's_modulus_in_GPa": 65}, "notes_on_the_results": {"notes": ["Elastic constants in GPa (atoms relaxed under strains of about 1%): C₁₁ = 89.3, C₁₂ = 38.0, C₄₄ = 24.7.", "A polycrystal, by Hill's mean: bulk modulus 55.1 GPa, shear modulus 25.1 GPa, Young's modulus 65.3 GPa, Poisson's ratio 0.30.", "Held at the hybrid's lattice and not its own, and with its atoms relaxed, r²SCAN gives a bulk modulus of 51.8 GPa and a shear modulus of 24.9 GPa."]}, "run_times": {"this_calculation": ["r²SCAN relaxation in a fixed cell for the elastic constants, 3 runs (3 atoms, 7×7×7 k-mesh): from 2 s (1 step) to 6 s (3 steps) on 4 vCPUs (AMD EPYC), summing to 14 s.", "B3LYP relaxation in a fixed cell for the elastic constants, 2 runs (3 atoms, 4×4×4 k-mesh, 1 step): 11 s each on 16 vCPUs (AMD EPYC).", "r²SCAN single point for the elastic constants, 4 runs (3 atoms): from 1 s (4×4×4 k-mesh) to 2 s (7×7×7 k-mesh) on 4 vCPUs (AMD EPYC), summing to 6 s.", "Together these used 7.2 vCPU-minutes."]}}